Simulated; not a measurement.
{"reaction": "Sn(OtBu)4 + H2S → Sn(OtBu)3(SH) + tBuOH", "what": "Exchange of OtBu in tetrakis(tert-butoxo)tin with H2S, in the gas", "ligands": {"OtBu": "tert-butoxo", "SH": "sulfanyl"}, "about": "Each species is calculated as one uncharged molecule in vacuum, in its lowest form found, whatever its form in a real solid, liquid or vapour. Molecules are chosen to fill series, and some have never been made.", "series": ["Exchange of OtBu in M(OtBu)4 with H2S, in the gas", "Exchange of X in SnX4 with H2S, in the gas", "Exchange of OtBu in Sn(OtBu)4 with a co-reactant, in the gas"], "method": {"program": "The DFT code, in Gaussian basis sets, with all electrons and scalar relativity (X2C).", "structures": "Shapes, conformers and spins were searched with the learned potential OrbMol-v2. The lowest few of each spin were then relaxed in PBE0-D3(BJ), which also gave the harmonic vibrations. That used x2c-TZVPPall on C and H, and the energies' basis on other atoms.", "energies": "Single points on those structures, each with a search for lower electronic states, in x2c-TZVPPall (quadruple zeta from K on) with added diffuse functions, and with no counterpoise correction. Open shells are unrestricted, and so is a singlet where that lowers it. Each species has the spin that is lowest in ωB97M-V, which is the main method. ωB97M(2) is a double hybrid.", "thermal_terms": "An ideal gas at 1 bar, of rigid rotors with PBE0-D3(BJ)'s unscaled harmonic vibrations. The entropy of modes under about 100 cm⁻¹ is damped by Grimme's formula. Only one conformer counts, so entropies and free energies of floppy molecules are rough. All the methods share these terms, and the spin–orbit shift.", "charges_and_bond_orders": "Intrinsic charges and spin populations come from the DFT code's own form of intrinsic atomic orbitals, and bond orders are Wiberg–Mayer indices in similar orbitals.", "spin_orbit_coupling": "Its shift is that of self-consistent two-component PBE0, in a triple-zeta basis with spin–orbit core potentials on heavy atoms. A light degenerate radical has its first-order lowering instead, and a free F, Cl or Br atom has its hydride's shift plus that lowering (an atom's from the DFT code's built-in PBE atom)."}, "check_against_measurements": "This reaction counts as unchecked, as the check had too few cases like it. On 30 measured exchange enthalpies (nearly all the mean, per ligand, of replacing all of a centre's halides, methyls or hydrides with HF or water), ωB97M-V is off by a mean of 5 kJ/mol (11%), and passes the marks that were set beforehand.", "check_of_the_search": "Of 139 random reactions that were searched again, with 2.5 times the effort and other random starts, 0 of 263 species and 2 of 32 saddles came out over 4 kJ/mol lower. The largest fall in a barrier was 41 kJ/mol (13%). The reaction enthalpies moved by a mean of 0.1 kJ/mol (0.04%). That leaves out 1 whose repeat hadn't ended.", "products_less_reactants": {"enthalpy_at_298_K_kJ_per_mol": {"ωB97M-V": -21.5, "PBE0-D3(BJ)": -32.5, "r²SCAN-D4": -23.7, "ωB97M(2)": -20.9}, "agreement": "The 4 values agree on its sign. They span 12 kJ/mol, or 54% of ωB97M-V's.", "its_parts_kJ_per_mol": {"ωB97M-V electronic energy": -29.5, "spin–orbit shift": -0.1, "PBE0-D3(BJ) zero-point energy": 10.6, "heating to 298 K": -2.5}, "PBE0-D3(BJ)_entropy_at_298_K_J_per_mol_K": 49, "ωB97M-V_Gibbs_energy_at_1_bar_kJ_per_mol": {"298 K": -36, "500 K": -48, "700 K": -60}, "D3(BJ)_dispersion's_part_of_PBE0's_value_kJ_per_mol": 11.1}, "barrier": {"path": "One step, in the reactant's spin, in which one molecule of the co-reactant binds to the centre, and passes a hydrogen to the leaving ligand's donor atom. No other mechanism was searched, and one may be faster. Any complex of the two reactants isn't calculated here. Where a Lewis acid meets a base such as NH3 or H2O, the barrier from their complex can be higher by 100 kJ/mol or more.", "search": "It's the lowest found in 48 tries with the learned potential OrbMol-v2, refined in PBE0-D3(BJ). Only the potential's own saddle, which lies close by, was followed downhill to both sides.", "check_against_measurements": "This kind of step is unchecked, as the check had no such case. A check on 9 measured activation energies (of β-hydride elimination from alkyls of B, Al and Ga, and of the decay of SiH4, Si2H6 and GeH4) missed its marks, as only 5 gave a saddle in PBE0. With ωB97M-V added for such saddles, 9 of the same cases give one, and ωB97M-V is off by a mean of 10 kJ/mol (6.3%), and most on Si2H6, whose saddle lies under its products. Its changes between like molecules are 83% off, and too few are clear for a verdict.", "from_the_separate_reactants_to_the_saddle_without_tunnelling": {"enthalpy_at_298_K_kJ_per_mol": {"ωB97M-V": 30.5, "PBE0-D3(BJ)": 15.5, "r²SCAN-D4": 12.2, "ωB97M(2)": 32.8}, "agreement": "The 4 values agree on its sign. They span 21 kJ/mol, or 67% of ωB97M-V's.", "its_parts_kJ_per_mol": {"ωB97M-V electronic energy": 33.0, "spin–orbit shift": 0.1, "PBE0-D3(BJ) zero-point energy": 1.7, "heating to 298 K": -4.3}, "PBE0-D3(BJ)_entropy_at_298_K_J_per_mol_K": -159, "ωB97M-V_Gibbs_energy_at_1_bar_kJ_per_mol": {"298 K": 78, "500 K": 110, "700 K": 141}, "D3(BJ)_dispersion's_part_of_PBE0's_value_kJ_per_mol": -23.5}, "saddle_in_PBE0-D3(BJ)": {"imaginary_wavenumber_cm⁻¹": 624, "breaking": [{"bond": "S–H", "length_Å": 1.517, "order": 0.62}, {"bond": "Sn–O", "length_Å": 2.042, "order": 0.56}], "forming": [{"bond": "O–H", "length_Å": 1.338, "order": 0.3}, {"bond": "Sn–S", "length_Å": 2.869, "order": 0.31}], "moving_hydrogen's_intrinsic_charge_e": 0.23, "centre's_intrinsic_charge_e": 1.7, "atoms_Å": "Sn 0.000 0.000 0.000; C -1.511 -3.169 2.390; C -1.025 -2.643 1.047; C 0.116 -3.505 0.526; C -2.169 -2.623 0.044; O -0.559 -1.323 1.323; H -0.693 -3.163 3.112; H -2.312 -2.535 2.772; H -1.887 -4.189 2.293; H 0.456 -3.153 -0.451; H -0.205 -4.542 0.411; H 0.958 -3.478 1.219; H -2.987 -2.000 0.406; H -1.843 -2.225 -0.920; H -2.549 -3.633 -0.121; C 2.669 2.368 1.781; C 1.177 2.099 1.926; C 0.929 1.035 2.982; C 0.460 3.391 2.299; O 0.655 1.718 0.651; H 2.845 3.055 0.952; H 3.215 1.443 1.595; H 3.069 2.816 2.693; H -0.138 0.833 3.092; H 1.427 0.100 2.719; H 1.313 1.362 3.950; H -0.612 3.219 2.405; H 0.611 4.141 1.522; H 0.841 3.786 3.243; C -3.923 1.105 -1.151; C -2.648 1.461 -0.398; C -2.863 1.269 1.097; C -2.244 2.899 -0.695; O -1.650 0.581 -0.896; H -3.764 1.212 -2.225; H -4.205 0.071 -0.947; H -4.747 1.758 -0.856; H -3.670 1.908 1.460; H -3.115 0.231 1.321; H -1.960 1.530 1.654; H -2.118 3.036 -1.771; H -1.298 3.134 -0.205; H -3.005 3.602 -0.348; C 1.663 -1.087 -3.885; C 0.524 -0.418 -3.133; C 0.586 1.091 -3.287; C -0.817 -0.967 -3.585; O 0.724 -0.771 -1.747; H 2.628 -0.705 -3.547; H 1.573 -0.891 -4.955; H 1.642 -2.166 -3.729; H 0.482 1.372 -4.336; H 1.542 1.474 -2.924; H -0.222 1.562 -2.724; H -0.843 -2.051 -3.459; H -1.620 -0.521 -2.999; H -0.981 -0.741 -4.640; S 2.649 -1.088 0.167; H 1.876 -1.071 -1.138; H 3.231 0.085 -0.123"}}, "rates": {"method": "Transition-state theory for this one path, with no tunnelling or recrossing, for a free precursor molecule in 100 Pa of the co-reactant. It's capped where the step or its reverse would outrun the collisions of hard spheres 5 Å across. Where the two bind by over about 90 kJ/mol, most of the precursor can be held as their complex, and reacts more slowly than this. It's the forward rate alone, in the high-pressure limit, so a small molecule at a reactor's pressure can be far slower, and a surface far faster. The rates aren't checked against measurements, and an error of 10 kJ/mol changes one 8-fold at 300 °C. The methods share their entropies, whose error can be tenfold too, and isn't in the spread.", "200 °C": {"log10_of_the_rate_per_s": {"ωB97M-V": -1.7, "PBE0-D3(BJ)": 0.0, "r²SCAN-D4": 0.3, "ωB97M(2)": -1.9}, "spread_across_methods_in_powers_of_ten": 2.3, "in_ωB97M-V": {"set_by": "the saddle", "ΔH_kJ_per_mol": 31, "log10_of_the_prefactor_of_exp(−ΔH/RT)_per_s": 1.8}}, "300 °C": {"log10_of_the_rate_per_s": {"ωB97M-V": -1.0, "PBE0-D3(BJ)": 0.4, "r²SCAN-D4": 0.7, "ωB97M(2)": -1.2}, "spread_across_methods_in_powers_of_ten": 1.9, "in_ωB97M-V": {"set_by": "the saddle", "ΔH_kJ_per_mol": 32, "log10_of_the_prefactor_of_exp(−ΔH/RT)_per_s": 2.0}}, "400 °C": {"log10_of_the_rate_per_s": {"ωB97M-V": -0.5, "PBE0-D3(BJ)": 0.7, "r²SCAN-D4": 0.9, "ωB97M(2)": -0.6}, "spread_across_methods_in_powers_of_ten": 1.6, "in_ωB97M-V": {"set_by": "the saddle", "ΔH_kJ_per_mol": 33, "log10_of_the_prefactor_of_exp(−ΔH/RT)_per_s": 2.1}}}, "species": [{"species": "Sn(OtBu)4", "name": "tetrakis(tert-butoxo)tin", "formula": "C16H36O4Sn", "spin": "singlet", "starts_relaxed": {"by the learned potential": 48, "by DFT, until clearly higher": 2}, "in_PBE0-D3(BJ)": {"bonds_to_the_centre": [{"ligand": "OtBu", "count": 4, "distances_Å": {"Sn–O": 1.95}, "bond_order": 0.73, "relaxed_force_constant_N_per_m": 321, "ligand's_intrinsic_charge_e": -0.44}], "angles_degrees": {"O–Sn–O": [107, 114]}, "centre's_charge_e": {"intrinsic": 1.77, "Bader": 2.46}, "dipole_moment_D": 0.01, "highest_filled_level_eV": -7.6, "orbital_gap_eV": 6.74, "zero_point_energy_kJ_per_mol": 1319.0, "entropy_at_298_K_J_per_mol_K": 757, "strongest_harmonic_infrared_bands_[cm⁻¹,km/mol]": [[621, 131], [976, 651], [1213, 548], [1391, 154], [3135, 330]], "atoms_Å": "Sn 0.000 0.000 0.000; C 2.344 -1.147 -2.490; C 1.050 -0.398 -2.776; C 1.195 0.469 -4.017; C -0.106 -1.374 -2.945; O 0.788 0.514 -1.708; H 2.598 -1.818 -3.314; H 2.247 -1.741 -1.579; H 3.164 -0.438 -2.359; H 0.268 1.012 -4.207; H 1.996 1.195 -3.873; H 1.429 -0.140 -4.892; H 0.056 -2.024 -3.807; H -1.044 -0.835 -3.089; H -0.204 -2.018 -2.066; C 1.627 3.208 0.242; C 1.594 2.153 1.338; C 1.600 2.804 2.712; C 2.772 1.200 1.199; O 0.358 1.439 1.266; H 2.539 3.805 0.302; H 0.771 3.877 0.343; H 1.587 2.736 -0.742; H 2.501 3.405 2.853; H 1.563 2.042 3.491; H 0.729 3.451 2.823; H 3.718 1.730 1.328; H 2.715 0.407 1.947; H 2.789 0.743 0.205; C -0.266 -1.790 2.700; C 0.232 -2.581 1.500; C -0.904 -3.379 0.875; C 1.372 -3.501 1.909; O 0.788 -1.707 0.516; H -1.101 -1.141 2.420; H 0.534 -1.172 3.111; H -0.624 -2.459 3.486; H -1.319 -4.093 1.590; H -1.704 -2.710 0.551; H -0.539 -3.933 0.009; H 1.755 -4.033 1.037; H 1.034 -4.234 2.644; H 2.188 -2.921 2.344; C -4.166 0.227 -0.608; C -2.878 0.826 -0.066; C -3.070 1.313 1.363; C -2.406 1.964 -0.960; O -1.932 -0.246 -0.074; H -4.476 -0.616 0.012; H -4.017 -0.132 -1.627; H -4.967 0.969 -0.612; H -2.133 1.709 1.760; H -3.825 2.101 1.409; H -3.396 0.488 1.998; H -2.210 1.601 -1.970; H -1.491 2.415 -0.566; H -3.159 2.752 -1.016"}}, {"species": "H2S", "name": "hydrogen sulfide", "formula": "H2S", "smiles": "S", "spin": "singlet"}, {"species": "Sn(OtBu)3(SH)", "name": "tris(tert-butoxo)(sulfanyl)tin", "formula": "C12H28O3SSn", "spin": "singlet", "starts_relaxed": {"by the learned potential": 48, "by DFT, until clearly higher": 2}, "in_PBE0-D3(BJ)": {"bonds_to_the_centre": [{"ligand": "OtBu", "count": 3, "distances_Å": {"Sn–O": 1.955}, "bond_order": 0.71, "relaxed_force_constant_N_per_m": 311, "ligand's_intrinsic_charge_e": -0.45}, {"ligand": "SH", "count": 1, "distances_Å": {"Sn–S": 2.387}, "bond_order": 0.89, "relaxed_force_constant_N_per_m": 196, "ligand's_intrinsic_charge_e": -0.24}], "angles_degrees": {"O–Sn–O": [104, 108, 113], "O–Sn–S": [103, 115]}, "centre's_charge_e": {"intrinsic": 1.57, "Bader": 2.26}, "dipole_moment_D": 1.09, "highest_filled_level_eV": -7.52, "orbital_gap_eV": 6.29, "zero_point_energy_kJ_per_mol": 1013.3, "entropy_at_298_K_J_per_mol_K": 688, "strongest_harmonic_infrared_bands_[cm⁻¹,km/mol]": [[616, 84], [977, 432], [1213, 377], [1390, 120], [3136, 257]], "atoms_Å": "Sn 0.000 0.000 0.000; C 1.784 -2.266 -3.079; C 1.943 -1.272 -1.939; C 3.122 -1.656 -1.057; C 2.125 0.135 -2.491; O 0.739 -1.373 -1.179; H 0.926 -1.995 -3.697; H 2.676 -2.285 -3.708; H 1.617 -3.268 -2.682; H 2.969 -2.653 -0.641; H 3.234 -0.947 -0.234; H 4.053 -1.659 -1.627; H 2.260 0.859 -1.682; H 3.011 0.189 -3.127; H 1.257 0.433 -3.080; C -1.688 -3.218 0.332; C -1.419 -2.213 1.443; C -2.514 -2.268 2.496; C -0.061 -2.471 2.080; O -1.479 -0.892 0.901; H -2.658 -3.016 -0.125; H -0.918 -3.147 -0.439; H -1.697 -4.238 0.722; H -2.571 -3.262 2.946; H -2.320 -1.538 3.282; H -3.479 -2.037 2.042; H -0.033 -3.451 2.559; H 0.730 -2.460 1.323; H 0.156 -1.715 2.838; C -1.917 2.689 -2.624; C -1.986 1.515 -1.660; C -2.176 0.214 -2.425; C -3.109 1.711 -0.652; O -0.731 1.521 -0.972; H -1.740 3.615 -2.075; H -2.850 2.787 -3.182; H -1.099 2.548 -3.333; H -2.238 -0.637 -1.740; H -1.345 0.046 -3.112; H -3.101 0.236 -3.002; H -2.954 2.637 -0.096; H -4.077 1.767 -1.154; H -3.135 0.879 0.055; S 1.591 1.022 1.458; H 1.163 2.234 1.063"}}, {"species": "tBuOH", "name": "tert-butanol", "formula": "C4H10O", "smiles": "CC(C)(C)O", "spin": "singlet"}], "run_times": ["search over shapes, conformers and spins, with the learned potential OrbMol-v2, 4 runs (3 to 57 atoms): 17 to 1,141 s each on 4 vCPUs (AMD EPYC).", "PBE0-D3(BJ) relaxations and vibrations, in the DFT code (57 atoms): 820 s on 32 vCPUs (AMD EPYC).", "single points in four functionals, with PBE0's charges and bond orders, in the DFT code, 2 runs (57 to 60 atoms): 354 to 461 s each on 32 vCPUs (AMD EPYC).", "PBE0-D3(BJ) relaxations and vibrations, in the DFT code, 2 runs (3 to 15 atoms): 8 to 30 s each on 4 vCPUs (AMD EPYC).", "single points in four functionals, with PBE0's charges and bond orders, in the DFT code, 2 runs (3 to 15 atoms): 10 to 38 s each on 4 vCPUs (AMD EPYC).", "PBE0-D3(BJ) relaxations and vibrations, in the DFT code (45 atoms): 1,063 s on 16 vCPUs (AMD EPYC).", "single points in four functionals, with PBE0's charges and bond orders, in the DFT code (45 atoms): 449 s on 16 vCPUs (AMD EPYC).", "PBE0 single points without and with spin–orbit coupling, in the DFT code, 2 runs (45 to 57 atoms): 49 to 55 s each on 16 vCPUs (AMD EPYC).", "PBE0 single points without and with spin–orbit coupling, in the DFT code, 2 runs (3 to 15 atoms): 3 to 5 s each on 4 vCPUs (AMD EPYC).", "search for the saddle point, with the learned potential OrbMol-v2 (60 atoms): 5,100 s on 4 vCPUs (AMD EPYC).", "PBE0-D3(BJ) saddle search and vibrations, in the DFT code (60 atoms): 983 s on 32 vCPUs (AMD EPYC).", "PBE0 single points without and with spin–orbit coupling, in the DFT code (60 atoms): 42 s on 32 vCPUs (AMD EPYC)."]}